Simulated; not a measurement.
{"formula": "NaTi5Se8", "space_group": "C2/m", "property": "Bader charges", "method": {"name": "r²SCAN, with Bader's analysis of the density", "program": "our DFT code", "known_error": "In our tests on over 100 crystals, our DFT code's and VASP's mean charges of an element differed by 0.01 e in the median, and by about 0.3 e at most, in perchlorates, where our DFT code's match a calculation with all the electrons."}, "notes": ["Sites are numbered by element in the order of the structure's list, and are given only where an element's atoms differ by 0.05 e or more.", "A Bader charge is not an oxidation state: in a salt it's usually smaller, and in an alloy it also counts how the atoms share the space.", "Our own script averages the atoms' charges, and gives any maximum of the density on a bond between two like atoms of a non-metal or metalloid to those atoms.", "Electrons between the atoms, as in an electride, count as an atom's unless the density has a maximum there.", "The remaining notes are on the crystal's structure and ground state.", "Without a U, r²SCAN can turn an insulating sulfide or selenide with moments into a metal, as r²SCAN did GaV₄S₈ in our tests, though most such metals had no gap in HSE06 either.", "r²SCAN can give a metal moments that are too large, or that the real one lacks, and can choose the wrong order."], "caution": "The crystal's structure or ground state is in some doubt; see the notes after the results.", "structure": {"cell": {"a": 18.872, "b": 3.623, "c": 9.08, "beta": 104.78}, "sites": [["Na", "2a", 0, 0, 0], ["Ti", "2d", 0, 0.5, 0.5], ["Ti", "4i", 0.1488, 0, 0.4812], ["Ti", "4i", 0.2097, 0, 0.8523], ["Se", "4i", 0.0748, 0, 0.6714], ["Se", "4i", 0.2616, 0, 0.3446], ["Se", "4i", 0.3403, 0, 0.0037], ["Se", "4i", 0.4185, 0, 0.6944]], "relaxed_in": "r²SCAN", "starting_structure": "a calculated one from the Materials Project"}, "values": {"mean_charges_e": {"Na": 0.9, "Ti": 1.58, "Se": -1.1}, "charges_of_unlike_sites_e": {"Se1": -1.1, "Se2": -1.14, "Se3": -1.07, "Se4": -1.09}, "mean_basin_volumes_Å3": {"Na": 11.9, "Ti": 10.3, "Se": 29.6}}, "ground_state": {"method": "r²SCAN", "program": "our DFT code", "energy_above_hull_meV_per_atom": 16, "magnetic_order": "ferromagnetic", "kind_of_order_is_decided_in_this_method": false}, "notes_on_the_results": {"notes": ["The remaining notes are on the crystal's structure and ground state.", "The magnetic order is undecided, since the lowest states are too close to rank with confidence."]}, "run_times": {"this_property": ["Our DFT code, r²SCAN single point with Bader charges (14 atoms, 432 k-points, spin-polarised): 2.4 min on 16 vCPUs (AMD EPYC)."]}}